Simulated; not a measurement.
{"material": "amorphous As₄₀S₅₀Se₁₀", "nominal_atomic_percent": {"As": 40.0, "S": 50.0, "Se": 10.0}, "how_its_cells_were_made": "A learned potential (a NEP) cooled 6 melts of about 100 atoms (starting temperature 1200 K) at 0.7 K/ps, under 0.3 GPa, and another, PET-MAD, annealed them. VASP, in r²SCAN+rVV10 without spin, then relaxed each glass's atoms and volume at 0 K. The melts were cooled under a load, which was chosen to bring six trial glasses near their measured densities. So fast a quench leaves more disorder than a real glass has, and the composition may really crystallise or unmix.", "cell": "Number 1 of 6. One cell's values scatter about the glass's.", "atoms_in_the_cell": {"As": 40, "S": 50, "Se": 10}, "structure": {"method": "A learned potential's quench, last relaxed in r²SCAN+rVV10 by our DFT code.", "cubic_cell_side_angstrom": 13.763, "positions_angstrom": {"As": [[3.31, 0.56, 0.73], [7.5, 10.3, 10.24], [4.01, 2.71, 5.43], [9.04, 8.75, 13.21], [3.94, 9.89, 2.92], [10.25, 3.08, 9.87], [12.09, 5.58, 5.52], [5.03, 13.09, 5.53], [1.36, 11.03, 10.91], [5.6, 6.08, 6.58], [1.87, 5.39, 6.47], [0.17, 0.68, 10.18], [8.67, 7.15, 4.94], [8.73, 4.25, 12.45], [4.88, 4.86, 11.95], [9.6, 3.36, 6.51], [6.12, 7.13, 2.39], [1.63, 7.91, 10.9], [7.01, 12.88, 8.42], [1.2, 5.22, 12.6], [7.99, 1.72, 4.15], [8.82, 0.81, 0.9], [13.26, 12.59, 7.49], [10.96, 9.8, 5.98], [0.18, 6.51, 2.9], [13.43, 7.53, 8.27], [3.25, 5.0, 3.54], [5.71, 1.46, 11.17], [11.29, 7.69, 1.72], [4.62, 12.21, 11.89], [11.67, 12.57, 4.45], [6.63, 6.87, 9.54], [5.5, 8.9, 13.31], [1.97, 10.31, 5.41], [1.16, 2.07, 3.25], [1.99, 3.1, 11.59], [10.69, 4.47, 0.33], [6.2, 12.43, 1.67], [11.86, 10.65, 12.24], [12.16, 13.23, 0.17]], "S": [[5.91, 10.96, 3.4], [8.29, 2.67, 2.12], [6.41, 6.86, 0.14], [7.37, 10.26, 13.58], [0.02, 0.27, 12.44], [5.65, 11.28, 9.27], [0.41, 2.9, 9.99], [10.19, 9.47, 11.3], [12.27, 3.46, 12.83], [13.13, 7.54, 10.48], [5.4, 5.0, 2.81], [2.38, 6.87, 2.53], [6.63, 7.87, 5.47], [10.37, 12.02, 6.23], [0.12, 3.71, 0.31], [2.68, 3.33, 2.1], [4.74, 7.29, 8.31], [13.48, 8.33, 1.68], [12.52, 10.44, 4.45], [6.54, 13.41, 12.29], [8.35, 12.93, 2.44], [12.9, 11.06, 10.27], [3.16, 3.72, 7.28], [8.29, 6.64, 2.7], [9.09, 2.14, 11.62], [1.22, 5.9, 8.57], [3.66, 3.97, 10.3], [5.23, 8.68, 11.16], [1.32, 0.31, 1.87], [6.87, 12.08, 6.25], [8.87, 11.87, 9.17], [7.27, 5.33, 7.84], [11.05, 1.08, 1.33], [9.39, 9.25, 4.43], [2.4, 1.21, 5.01], [10.35, 9.65, 1.06], [3.46, 12.13, 0.24], [3.28, 5.69, 13.37], [9.56, 5.18, 10.54], [2.06, 9.54, 9.34], [2.25, 11.35, 3.44], [13.37, 13.68, 5.51], [10.58, 12.54, 12.54], [8.75, 2.31, 8.35], [13.43, 7.37, 5.02], [12.22, 0.48, 8.74], [3.8, 9.03, 5.05], [1.37, 9.44, 12.56], [3.71, 0.31, 11.0], [7.76, 3.74, 5.26]], "Se": [[5.06, 0.68, 2.45], [5.26, 1.28, 6.93], [1.78, 13.09, 8.4], [5.5, 2.82, 13.16], [3.27, 11.71, 6.99], [11.28, 6.65, 13.32], [8.11, 8.56, 8.7], [10.27, 1.58, 4.98], [11.42, 6.24, 7.74], [0.03, 3.9, 5.88]]}}, "density": {"method": "The volume that VASP's r²SCAN+rVV10 gave after the learned potential's quench.", "known_error": "It was about 4% under the measured density in 32 chalcogenide glasses and films.", "g_per_cm3": 3.43}, "thermal_conductivity": {"method": "Calculated by the harmonic theory of Allen and Feldman, in r²SCAN+rVV10 without spin, by our plane-wave PAW DFT code. That relaxed the cell's atoms again at its volume, to 0.003 eV/Å, and found its force constants by perturbation theory, at 300 eV and Γ. They were interpolated to 4×4×4 wavevectors, with the long-ranged forces of the Born charges. A mode's diffusivity sums its couplings to the others by the heat flux, and we gave that sum's delta function a Gaussian's standard deviation of 0.53 meV, which is four spacings of the lower half of the modes. The modes have Bose–Einstein statistics, and the structure is frozen at every temperature. Anharmonicity, the long free paths of sound waves, any electrons' heat and a film's interfaces are left out.", "known_error": "It usually reads low, and it failed its check on changes. For about 35 chalcogenide glasses and films at room temperature, it gave a median of about 0.75 of the measured value, and 0.6 to 1.15 for eight in ten. Most bulk selenides read about 0.7, as did Ge₂Sb₂Te₅, the best-measured film, while one laboratory's films and two Te-rich glasses mostly read high. It followed the changes among bulk Ge–Ga–Se glasses, but among like tellurides it did worse than assuming none. Other temperatures are unchecked, and many such glasses soften or crystallise below 600 K.", "at_300_k_w_per_m_k": 0.193, "along_x_y_and_z_at_300_k_w_per_m_k": [0.183, 0.184, 0.211], "by_temperature_w_per_m_k": {"100 K": 0.159, "150 K": 0.176, "200 K": 0.185, "250 K": 0.19, "300 K": 0.193, "400 K": 0.196, "500 K": 0.198, "600 K": 0.199}}, "dielectric_response": {"method": "Perturbation theory in r²SCAN+rVV10 by our DFT code, on one shifted k-point, with the ions' part from the harmonic modes at Γ. One soft mode can dominate that part in a cell.", "known_error": "These weren't checked against measurements, and defect levels in a quenched cell's gap can inflate them. In 99 chalcogenide cells the electronic constant was a median 6% above that of a method in VASP, and the static one 9%.", "electronic_dielectric_constant": 7.08, "static_dielectric_constant": 12.5, "mean_born_charges_e": {"As": 1.98, "S": -1.4, "Se": -0.96}}, "run_times": ["r²SCAN+rVV10 relaxation, perturbation theory with a field and Allen–Feldman sums in our DFT code (100 atoms): 805 s on 16 vCPUs (AMD EPYC)."]}